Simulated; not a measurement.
{"formula": "Ti3Fe2Rh", "space_group": "P4/mmm", "property": "relaxed structure and formation energy", "method": {"name": "r²SCAN", "program": "dft", "known_error": "On magnetic metals in our tests, it missed measured formation enthalpies by 0.08 eV per atom and volumes by 2% on average. Its competing phases and elements may have used any of our builds. Put on one zero, their energies agreed within 0.13 meV per atom in nine of ten, but about one magnetic run in fifty ended in another state."}, "notes": ["A learned potential took the relaxation's first steps, and DFT finished it. No distortion of lower symmetry was looked for, except any that an order of spins or orbitals brings, so the crystal may be unstable against one.", "The hull is built from a list of measured and predicted phases of these elements, in the same method. Most of those were relaxed by a learned potential and then loosely by DFT, which in a few left the potential's cell as it was.", "In our tests the cohesive energies of 22 transition metals missed by 0.4 eV per atom on average, and a compound carries its elements' errors in proportion.", "The states at the Fermi level are averaged over about 0.1 eV.", "A label such as Ti1 counts that element's sites, in the structure's order.", "The formation energy is relative to ω-Ti (lower in r²SCAN than its usual form), ferromagnetic bcc Fe and fcc Rh.", "Our list of phases has no other structure of this formula, so none was compared.", "r²SCAN puts the magnetic metals Cr, Fe and Co too low in energy beside many of their compounds, so one that has been made can seem unstable, most of all where that element is among its competing phases. In our tests, the formation energies of CoSb, Co₂P, Zr₂Co, HfCo₂, FeGe, FeSi and Cr₃Si lay about 0.1 to 0.2 eV per atom above measured ones, but those of Pt's alloys with Cr or Fe (CrPt₃, FePt, FePt₃ and Fe₃Pt) lay about as far below.", "r²SCAN can give a metal moments that are too large, or that the real one lacks, and can choose the wrong order."], "values": {"formation_energy_eV_per_atom": -0.452, "energy_above_hull_meV_per_atom": 0, "cohesive_energy_eV_per_atom": 5.26, "band_gap_eV": 0.0, "states_at_fermi_level_per_eV_per_atom": 0.44, "unenhanced_sommerfeld_coefficient_mJ_per_K2_per_mol_of_atoms": 1.04, "density_g_per_cm3": 7.21, "volume_Å3_per_atom": 13.74, "magnetic_order": "ferrimagnetic", "kind_of_order_is_decided_in_this_method": true, "net_moment_μB_per_formula_unit": 0.86, "dimensions_of_bonding": 3, "is_polar": false, "nearest_neighbours_Å": {"Ti–Fe": 2.55, "Ti–Rh": 2.68}, "neighbours": {"Ti1": "8 Fe at 2.61 Å and 6 Ti (2 at 2.93 and 4 at 3.01 Å)", "Ti2": "4 Fe at 2.55 Å, 4 Rh at 2.68 Å and 6 Ti (1 at 2.93, 4 at 3.01 and 1 at 3.27 Å)", "Fe": "8 Ti (4 at 2.55 and 4 at 2.61 Å), 5 Fe (4 at 3.01 and 1 at 3.04 Å) and 1 Rh at 3.04 Å", "Rh": "8 Ti at 2.68 Å, 4 Rh at 3.01 Å and 2 Fe at 3.04 Å"}, "lowest_mixture_of_other_formulas": [{"formula": "Ti2FeRh", "space_group": "P4/mmm", "share_of_atoms": 0.667, "formation_energy_eV_per_atom": -0.559, "structure_is_from": "Alexandria"}, {"formula": "TiFe", "space_group": "Pm-3m", "share_of_atoms": 0.333, "formation_energy_eV_per_atom": -0.228, "structure_is_from": "the Materials Project"}], "energy_above_that_mixture_meV_per_atom": -3}, "structure": {"cell": {"a": 3.006, "c": 9.128}, "sites": [["Ti", "1a", 0, 0, 0], ["Ti", "2g", 0, 0, 0.321], ["Fe", "2h", 0.5, 0.5, 0.1665], ["Rh", "1d", 0.5, 0.5, 0.5]], "relaxed_in": "r²SCAN", "before_relaxation": {"source": "a calculated one from the Alexandria database", "space_group": "P4/mmm", "cell": {"a": 3.008, "c": 9.04}, "sites": [["Ti", "1a", 0, 0, 0], ["Ti", "2g", 0, 0, 0.3195], ["Fe", "2h", 0.5, 0.5, 0.1645], ["Rh", "1d", 0.5, 0.5, 0.5]]}}, "notes_on_the_results": {"notes": ["The relaxed crystal is itself among the listed phases, one from Alexandria."]}, "run_times": {"relaxation_and_ground_state": ["The learned potential PET-OMat, first guess at the structure, which DFT may not use (6 atoms): 9 s on 4 vCPUs (AMD EPYC).", "r²SCAN single point, 3 runs (6 atoms, spin-polarised): from 15 s (128 k-points) to 29 s (512 k-points, light settings) on 4 vCPUs (AMD EPYC), summing to 71 s.", "r²SCAN relaxation, 3 runs (spin-polarised): from 10 s (6 atoms, 486 k-points, 6 steps) to 31 s (12 atoms, 528 k-points, 4 steps) on 16 vCPUs (AMD EPYC), summing to 61 s.", "r²SCAN single point, 19 runs: from 7 s (6 atoms, 486 k-points, light settings) to 38 s (12 atoms, 243 k-points, spin-polarised, light settings) on 4 vCPUs (AMD EPYC), summing to 5.6 min.", "r²SCAN single point, 7 runs (12 atoms, spin-polarised): from 8 s (294 k-points, light settings) to 23 s (528 k-points) on 16 vCPUs (AMD EPYC), summing to 96 s.", "r²SCAN single point with band energies (6 atoms, 1,024 k-points, bands at 247 k-points, spin-polarised): 13 s on 16 vCPUs (AMD EPYC).", "Together these used 73 vCPU-minutes."]}}